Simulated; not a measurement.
{"formula": "YInGa2Cl6", "space_group": "R3", "property": "band gap", "method": {"name": "HSE06, without phonons or spin–orbit coupling, but for the values that name the coupling", "program": "dft", "known_error": "In our tests on 31 oxides and halides of Zn, Cd, Ga, In, Ge, Sn or Sb, HSE06's gap was nearly always narrower than the measured one, by 0.55 eV on average."}, "notes": ["HSE06's band edges were sought on its k-mesh, at points where the ground state's bands lie at or near their edges, and where its own levels pointed to a narrower gap. So a place that symmetry doesn't fix is usually taken from those bands, and is only rough.", "Coordinates of k are in the reciprocal axes of the conventional cell."], "caution": "The crystal's structure or ground state is in some doubt; see the notes after the results.", "values": {"band_gap_eV": 3.76, "gap_type": "indirect", "valence_top_at": "zone-boundary point k = (0, 0, 1.5)", "conduction_bottom_at": "near k = (0.7, −0.48, 0.7)", "least_direct_gap_eV": 3.89, "least_direct_gap_at": "zone-boundary point k = (0, 0, 1.5)", "band_gap_with_spin_orbit_eV": 3.73}, "structure": {"cell": {"a": 7.7, "c": 16.666}, "sites": [["Y", "3a", 0, 0, 0], ["In", "3a", 0, 0, 0.4569], ["Ga", "3a", 0, 0, 0.2265], ["Ga", "3a", 0, 0, 0.7024], ["Cl", "9b", 0.0729, 0.3364, 0.5928], ["Cl", "9b", 0.0864, 0.6851, 0.7743]], "relaxed_in": "r²SCAN+rVV10", "starting_structure": "a calculated one from the Alexandria database"}, "ground_state": {"method": "r²SCAN+rVV10", "program": "dft", "energy_above_hull_meV_per_atom": 132, "band_gap_eV": 3.18, "magnetic_order": "none"}, "notes_on_the_results": {"notes": ["The gap with spin–orbit coupling is HSE06's, less the 0.03 eV that the coupling takes from the gap in r²SCAN on this structure.", "The remaining notes are on the crystal's structure and ground state.", "The crystal's relaxation moved far from the starting structure."]}, "run_times": {"this_property": ["HSE06 single point with band energies (10 atoms, 3×3×3 k-mesh, bands at 5 k-points): 25 s on 16 vCPUs (Intel Xeon).", "r²SCAN single point, 2 runs (10 atoms): 6 s (50 k-points) and 13 s (162 k-points) on 4 vCPUs.", "r²SCAN single point with band energies, 3 runs (10 atoms, 50 k-points): from 8 s (bands at 15 k-points) to 17 s (bands at 47 k-points) on 4 vCPUs (Intel Xeon), summing to 38 s.", "r²SCAN+SOC single point with band energies (10 atoms, 50 k-points, with a search for the band edges over many further k-points): 23 s on 16 vCPUs (Intel Xeon).", "Together these used 17 vCPU-minutes.", "Of these, the runs added for a study of the band edges with spin–orbit coupling (methods run: r²SCAN, r²SCAN+SOC) used 9.9 vCPU-minutes.", "A calculation may also rest on runs that weren't added for it."]}}